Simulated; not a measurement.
{"formula": "Y3Mg11", "space_group": "Immm", "property": "orbital make-up of the electronic states", "method": {"name": "r²SCAN, with Löwdin's projections of the states", "program": "our DFT code", "known_error": "In our tests on 61 crystals, our DFT code and VASP agreed within 0.05 eV on a centre and 1 point on a share nine times in ten, but another choice of orbitals often changes a share by 10 to 60% of itself, and typically moves a centre by 0.1 eV, or by 0.3 for an early metal's d and 0.7 for a metal's p."}, "notes": ["Our DFT code projects the states on free atoms' orbitals, made orthogonal by Löwdin's method, and our own script averages over energy, so counts and shares are approximate.", "A shell's centre is the mean energy of the middle 80% of its filled states, over all its element's atoms, and its marks are the means around their 10% and 90% points. Its count includes its share of the bonds, so a formally empty shell has one too.", "Energies are from the Fermi level, and states are counted down to −17 eV. A shell may have gaps between its marks, so its centre is a mean and needn't be a level. Weight in a distant band can pull a mark far out, and the centre too.", "Densities of states are of both spins, and are converged to about 5%, except beside narrow peaks and in dips. Those at the Fermi level are averaged over about 0.1 eV, so beside a steep edge they take in its tail.", "The d shell of Y is wide enough to take in part of the neighbours' states, so its weight in the filled states and at the Fermi level can be too high."], "caution": "Some of these results are doubtful; see the notes after them.", "structure": {"cell": {"a": 4.942, "b": 11.266, "c": 12.748}, "sites": [["Y", "2a", 0, 0, 0], ["Y", "4i", 0, 0, 0.2839], ["Mg", "2d", 0.5, 0, 0.5], ["Mg", "4h", 0, 0.1575, 0.5], ["Mg", "8l", 0, 0.2727, 0.1461], ["Mg", "8l", 0, 0.3728, 0.3667]], "relaxed_in": "r²SCAN", "starting_structure": "a calculated one from the Alexandria database"}, "values": {"filled_shells": {"Y 4d": {"electrons_per_atom": 2.6, "centre_eV": -1.09, "lower_mark_eV": -3.1, "upper_mark_eV": -0.1}}, "states_at_the_fermi_level_per_eV_per_atom": 0.65, "mean_states_per_eV_per_atom_in_ranges_from_the_fermi_level": {"−1.5 to 0 eV": 0.62, "−0.3 to 0 eV": 0.8, "0 to 0.3 eV": 0.59, "0 to 1.5 eV": 0.49}, "shares_at_the_fermi_level_percent": {"Y 4d": 53, "the rest": 47}, "states_at_the_fermi_level_per_eV_per_atom_of_its_element": {"Y 4d": 1.62}}, "ground_state": {"method": "r²SCAN", "program": "our DFT code", "energy_above_hull_meV_per_atom": 60, "magnetic_order": "none"}, "notes_on_the_results": {"notes": ["Within 1.5 eV of the Fermi level the density of states, per eV and atom and averaged over about 0.1 eV, is highest (0.87) at −0.25 eV. It stays above half of that from −1.38 to +0.93 eV. Within 1.5 eV of the Fermi level it is lowest (0.31) at +1.45 eV.", "The rest of the states lies in shells that aren't named, such as most elements' outer s, or in no orbital, as between the atoms. At the Fermi level it is so large that the named shells are a poor description. Most metals' empty p shells aren't projected on, so their neighbours' counts and shares take in part of that weight."]}, "run_times": {"this_property": ["Our DFT code, r²SCAN single point with density of states (14 atoms, 8×8×8 k-mesh, 15×15×15 k-mesh for the density of states): 80 s on 16 vCPUs (AMD EPYC)."]}}